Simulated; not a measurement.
{"formula": "Sc5CoZn4", "space_group": "P4/mmm", "property": "plasma frequency and Fermi velocity", "method": {"name": "r²SCAN", "program": "Our DFT code and BoltzTraP2 26.3.1", "known_error": "In our tests on 28 metals, its plasma frequencies missed the measured ones by 13% in the median and were mostly too high, most of all in the magnets Fe and FeSn, at 1.7 and 2.6 times the measured."}, "notes": ["BoltzTraP2 interpolated the bands from 759 irreducible k-points. The sums over the Fermi surface are at 300 K, without spin–orbit coupling. The plasma frequency is Drude's, unscreened. All electrons are taken to have one mean free path λ, which isn't calculated. Correlations that make electrons heavier are left out.", "These are the figures of the magnetic order that is given, and can change much with that order.", "The remaining notes are on the crystal's structure and ground state.", "r²SCAN puts the magnetic metals Cr, Fe and Co too low in energy beside many of their compounds, so one that has been made can seem unstable, most of all where that element is among its competing phases.", "r²SCAN can give a metal moments that are too large, or that the real one lacks, and can choose the wrong order."], "caution": "The crystal's structure or ground state is in some doubt; see the notes after the results.", "structure": {"cell": {"a": 3.283, "c": 16.633}, "sites": [["Sc", "1a", 0, 0, 0], ["Sc", "2g", 0, 0, 0.2036], ["Sc", "2g", 0, 0, 0.4097], ["Co", "1d", 0.5, 0.5, 0.5], ["Zn", "2h", 0.5, 0.5, 0.1015], ["Zn", "2h", 0.5, 0.5, 0.3064]], "relaxed_in": "r²SCAN", "starting_structure": "a calculated one from the Alexandria database"}, "values": {"plasma_frequency_eV": 3.98, "rms_fermi_velocity_1e5_m_per_s": 4.15, "resistivity_times_mean_free_path_1e-16_ohm_m2": 13.6, "lowest_plasma_frequency_eV": 3.29, "highest_plasma_frequency_eV": 4.29, "resistivity_times_mean_free_path_along_best_axis_1e-16_ohm_m2": 12.1, "resistivity_times_mean_free_path_along_worst_axis_1e-16_ohm_m2": 18.0, "spin_polarisation_of_current_percent": 21}, "ground_state": {"method": "r²SCAN", "program": "our DFT code", "energy_above_hull_meV_per_atom": 3, "magnetic_order": "ferromagnetic", "kind_of_order_is_decided_in_this_method": false}, "repeats": [{"of": "a sum over the Fermi surface", "report": ["Fermi surface at 300 K, on the structure that our DFT code relaxed, by BoltzTraP2 on VASP's bands in r²SCAN without spin–orbit coupling.", "The plasma frequency is 4.21 eV in the ab plane and 3.18 along c, with a root mean square of 3.90. The root-mean-square velocity is 4.04 × 10⁵ m/s.", "With one mean free path for all electrons, the resistivity times that path is 12.2 × 10⁻¹⁶ Ω m² in the ab plane and 19.1 along c, with a harmonic mean of 13.9.", "The mean plasma frequency is 3.04 eV for the majority spin and 2.45 eV for the minority spin, which add in squares. In this sum the two have 0.34 and 0.30 states per eV and atom, with root-mean-square velocities of 4.34 and 3.68 × 10⁵ m/s. With one relaxation time, the current's spin polarisation is 21%, in favour of the majority spin.", "Each run chooses its own uniform k-mesh, which here has 3,136 points, so part of any difference from another run may be the mesh's."], "run_times": {"this_calculation": ["BoltzTraP2, band interpolation and Boltzmann transport, 3 runs (10 atoms, 16 bands): from 7 s (56 irreducible k-points) to 9 s (304 irreducible k-points) on 4 vCPUs, summing to 25 s."]}}], "notes_on_the_results": {"notes": ["The plasma frequency is 4.29 eV in the ab plane and 3.29 along c, with a root mean square of 3.98.", "The resistivity times λ is 12.1 × 10⁻¹⁶ Ω m² in the ab plane and 18.0 along c, with a harmonic mean of 13.6.", "The mean plasma frequency is 3.09 eV for the majority spin and 2.51 eV for the minority spin, which add in squares. In these sums the two spins have 0.33 and 0.30 states per eV and atom, with root-mean-square velocities of 4.44 and 3.80 × 10⁵ m/s. With one relaxation time, the current's spin polarisation is 21%, in favour of the majority spin.", "The remaining notes are on the crystal's structure and ground state.", "The magnetic order is undecided, since the lowest states are too close to rank with confidence."]}, "run_times": {"this_property": ["Our DFT code, r²SCAN single point with band energies, 7 runs (10 atoms, 484 k-points, spin-polarised): from 16 s (bands at 56 k-points) to 39 s (bands at 759 k-points) on 16 vCPUs (AMD EPYC), summing to 3.1 min.", "BoltzTraP2, band interpolation and Boltzmann transport, 4 runs (10 atoms, 16 bands): from 10 s (128 irreducible k-points) to 16 s (759 irreducible k-points) on 4 vCPUs (AMD EPYC), summing to 48 s.", "Together these used 52 vCPU-minutes."]}}